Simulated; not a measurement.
{"material": "amorphous Y₀.₉Ta₀.₁O₁.₆ on GaN", "family": "amorphous insulators on GaN and silicon carbide", "design": {"channel": "GaN", "host": "Y", "guest": "Ta", "share": 0.1, "nitrogen": 0}, "what": "band alignment of amorphous Y₀.₉Ta₀.₁O₁.₆ on GaN(0001)", "method": "The line-up is the mean of 10 stacks in r²SCAN, and the insulator's edges are the median of 6 vibrating cells in dielectric-dependent PBE0. All were quenched with the learned potential PET-MAD. The channel's edges are HSE06's, with spin–orbit coupling. The code is our DFT code, but for the channel's lattice and spin–orbit shift and the permittivity, which are VASP's. The interfaces are abrupt, with no interlayer. A stack has a gap if r²SCAN gives it over 0.3 eV at its one k-point. The others are averaged in, and the barriers are unsound if they are the majority. The optical permittivity is from r²SCAN in VASP.", "check_against_measurements": {"summary": "Barriers for holes were compared with 18 photoemission values from three groups, mostly of simple oxides on GaN. A change of insulator within one group's values was 0.63 eV off, against 1.03 eV for predicting no change, but among the metal oxides alone it was hardly better than predicting no change. Barriers for electrons failed the same check (1.6 eV off, no better than no change), and oxynitrides, the interface's own dipole and the other properties are unchecked.", "properties": {"barrier for holes": {"bar": "missed, with an error in a change of 0.63 eV, where 0.5 was allowed and predicting no change gives 1.03", "least_change_taken_as_resolved": "0.65 eV"}}, "failed": {"barrier for electrons": "an error in a change of 1.63 eV, against a bar of 0.50 and 1.60 for predicting no change"}}, "known_limit": "Against 12 measured cases on GaN and SiC, ten of this method's conduction edges were within about 0.8 eV, as often high as low. MgO's was about 3 eV too low, and that of an oxide of Al and Ti 1.5 eV too high. So a change in the barrier for electrons between insulators was no better than predicting none.", "caveats": ["By our own rule, a cell is partly crystallised if its cations' strongest Bragg peak is over half a perfect crystal's. Glassy ones have 0.15 to 0.4 of it, and some lie between.", "The hybrid's gaps of these glasses can miss those of real films by about 2 eV either way. Silica's is 9.9 eV against a measured 8.9 (Afanas'ev and Stesmans, 2000), and MgO's barriers on GaN are 2.3 eV for holes and 0.1 for electrons, against a measured 1.2 and 2.8 (Supardan and colleagues, 2019)."], "percent_of_stacks_with_a_gap": 100.0, "channel_gap_ev": 3.154, "values": {"electron_barrier_ev": 1.385, "hole_barrier_ev": 1.193, "insulator_gap_ev": 5.732, "density_g_cm3": 5.282, "optical_permittivity": 3.793}, "standard_errors_of_sampling": {"electron_barrier_ev": 0.167, "hole_barrier_ev": 0.133, "insulator_gap_ev": 0.084, "density_g_cm3": 0.014, "optical_permittivity": 0.013}, "partly_crystallised_but_counted_with_the_rest": {"stacks": "0 of 10", "cells_of_the_glass": "2 of 6"}, "definitions": "The barrier for holes is the channel's valence edge less the insulator's, and that for electrons is the insulator's conduction edge less the channel's. By our own rule, the glass's valence edge passes over one filled level for every 20 anions, which in oxides usually puts it 0.2 to 0.7 eV under the highest, and with nitrogen can put it further. Its conduction edge passes over up to as many empty levels that are spread over fewer than ten atoms.", "run_times": ["r²SCAN and HSE06 on the channel's crystal in our DFT code (4 atoms): 11 s on 16 vCPUs (Intel Xeon).", "melt, quench and vibrations of the glass with PET-MAD, 6 runs (99 atoms): 1,136 to 1,350 s each on 4 vCPUs (AMD EPYC, Intel Xeon).", "r²SCAN relaxation of the glass in our DFT code, 6 runs (99 atoms): 85 to 481 s each on 16 vCPUs (AMD EPYC, Intel Xeon).", "levels of the glass in our DFT code, once with HSE06 and twice with dielectric-dependent PBE0, 6 runs (99 atoms): 173 to 335 s each on 16 vCPUs (AMD EPYC).", "melt and quench of the insulator on the channel with PET-MAD, 10 runs (281 atoms): 1,402 to 5,610 s each on 16 vCPUs (AMD EPYC).", "r²SCAN relaxation of the stack in our DFT code, 10 runs (371 atoms): 332 to 709 s each on 16 vCPUs (AMD EPYC, Intel Xeon)."]}